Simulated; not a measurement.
{"formula": "ScTa2Ru2", "space_group": "Cmcm", "property": "relaxed structure and formation energy", "method": {"name": "r²SCAN", "program": "dft", "known_error": "On alloys and other crystals with few anions or none in our tests, it missed measured formation enthalpies by 0.05 eV per atom and volumes by 1.5% on average. Its competing phases and elements may have used any of our builds. Put on one zero, their energies agreed within 0.13 meV per atom in nine of ten, but about one magnetic run in fifty ended in another state."}, "notes": ["A learned potential took the relaxation's first steps, and DFT finished it. No distortion of lower symmetry was looked for, except any that an order of spins or orbitals brings, so the crystal may be unstable against one.", "The values with spin–orbit coupling rest on a further run, with no atom moved. All the others leave it out.", "The hull is built from a list of measured and predicted phases of these elements, in the same method. Most of those were relaxed by a learned potential and then loosely by DFT, which in a few left the potential's cell as it was.", "In our tests the cohesive energies of 22 transition metals missed by 0.4 eV per atom on average, and a compound carries its elements' errors in proportion.", "The states at the Fermi level are averaged over about 0.1 eV.", "A label such as Ta1 counts that element's sites, in the structure's order.", "The formation energy is relative to hcp Sc (ferromagnetic in r²SCAN, unlike the real metal; the moments lower that metal by about 40 meV per Sc atom), bcc Ta and hcp Ru.", "Our list of phases has no other structure of this formula, so none was compared."], "values": {"formation_energy_eV_per_atom": -0.481, "energy_above_hull_meV_per_atom": 66, "cohesive_energy_eV_per_atom": 6.99, "band_gap_eV": 0.0, "states_at_fermi_level_per_eV_per_atom": 0.35, "unenhanced_sommerfeld_coefficient_mJ_per_K2_per_mol_of_atoms": 0.83, "density_g_per_cm3": 12.31, "volume_Å3_per_atom": 16.43, "magnetic_order": "none", "formation_energy_with_spin_orbit_eV_per_atom": -0.486, "band_gap_with_spin_orbit_eV": 0.0, "states_at_fermi_level_with_spin_orbit_per_eV_per_atom": 0.34, "dimensions_of_bonding": 3, "is_polar": false, "nearest_neighbours_Å": {"Ta–Ru": 2.69, "Sc–Ru": 2.76}, "neighbours": {"Sc": "6 Ru (4 at 2.76 and 2 at 2.81 Å), 6 Ta (2 at 2.98, 2 at 3.16 and 2 at 3.19 Å) and 2 Sc at 3.17 Å", "Ta1": "4 Ru (2 at 2.77 and 2 at 3.41 Å), 6 Ta (4 at 2.77 and 2 at 3.17 Å) and 4 Sc (2 at 2.98 and 2 at 3.19 Å)", "Ta2": "8 Ru (2 at 2.69, 2 at 2.70 and 4 at 2.76 Å), 2 Sc at 3.16 Å and 4 Ta (2 at 3.17 and 2 at 3.21 Å)", "Ru1": "6 Ta (2 at 2.70, 2 at 2.77 and 2 at 3.41 Å), 4 Sc at 2.76 Å and 4 Ru (2 at 3.17 and 2 at 3.22 Å)", "Ru2": "6 Ta (2 at 2.69 and 4 at 2.76 Å), 2 Sc at 2.81 Å and 6 Ru (2 at 3.06, 2 at 3.17 and 2 at 3.22 Å)"}, "lowest_mixture_of_other_formulas": [{"formula": "ScTaRu2", "space_group": "Fm-3m", "share_of_atoms": 0.677, "formation_energy_eV_per_atom": -0.68, "structure_is_from": "the Materials Project"}, {"formula": "Ta5Ru", "space_group": "C2/m", "share_of_atoms": 0.277, "formation_energy_eV_per_atom": -0.229, "structure_is_from": "Alexandria"}, {"formula": "Sc2Ru", "space_group": "I4/mmm", "share_of_atoms": 0.046, "formation_energy_eV_per_atom": -0.506, "structure_is_from": "OQMD"}], "energy_above_that_mixture_meV_per_atom": 66}, "structure": {"cell": {"a": 3.167, "b": 22.969, "c": 4.518}, "sites": [["Sc", "4c", 0, 0.1461, 0.25], ["Ta", "4c", 0, 0.756, 0.25], ["Ta", "4c", 0, 0.9502, 0.25], ["Ru", "4c", 0, 0.3549, 0.25], ["Ru", "4c", 0, 0.5451, 0.25]], "relaxed_in": "r²SCAN", "before_relaxation": {"source": "a calculated one from the Alexandria database", "space_group": "Cmcm", "cell": {"a": 3.184, "b": 23.063, "c": 4.545}, "sites": [["Sc", "4c", 0, 0.1461, 0.25], ["Ta", "4c", 0, 0.7557, 0.25], ["Ta", "4c", 0, 0.9502, 0.25], ["Ru", "4c", 0, 0.3545, 0.25], ["Ru", "4c", 0, 0.5452, 0.25]]}}, "notes_on_the_results": {"notes": ["No lower state came from starting with parallel or opposed spins."]}, "run_times": {"relaxation_and_ground_state": ["The learned potential PET-MAD, first guess at the structure, which DFT may not use (10 atoms): 11 s on 4 vCPUs (Intel Xeon).", "r²SCAN single point, 5 runs (10 atoms): from 14 s (384 k-points, light settings) to 30 s (640 k-points) on 4 vCPUs (AMD EPYC), summing to 92 s.", "r²SCAN single point, 8 runs (spin-polarised, light settings): from 10 s (10 atoms, 336 k-points) to 44 s (20 atoms, 192 k-points) on 16 vCPUs (AMD EPYC), summing to 2.9 min.", "r²SCAN relaxation (10 atoms, 336 k-points, 6 steps): 10 s on 16 vCPUs (AMD EPYC).", "r²SCAN single point with band energies (10 atoms, 405 k-points, bands at 346 k-points): 13 s on 16 vCPUs (AMD EPYC).", "r²SCAN single point with density of states (10 atoms, 189 k-points, 1,512-point k-mesh for the density of states): 10 s on 16 vCPUs (AMD EPYC).", "r²SCAN+SOC single point with density of states (10 atoms, 189 k-points, 1,512-point k-mesh for the density of states): 43 s on 16 vCPUs (AMD EPYC).", "Together these used 73 vCPU-minutes."]}}